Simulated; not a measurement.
{"formula": "V2Cr3Ge", "space_group": "P6_3/mmc", "property": "Bader charges", "method": {"name": "r²SCAN, with Bader's analysis of the density", "program": "our DFT code", "known_error": "In our tests on over 100 crystals, our DFT code's and VASP's mean charges of an element differed by 0.01 e in the median, and by about 0.3 e at most, in perchlorates, where our DFT code's match a calculation with all the electrons."}, "notes": ["A Bader charge is not an oxidation state: in a salt it's usually smaller, and in an alloy it also counts how the atoms share the space.", "Our own script averages the atoms' charges, and gives any maximum of the density on a bond between two like atoms of a non-metal or metalloid to those atoms.", "Electrons between the atoms, as in an electride, count as an atom's unless the density has a maximum there.", "The remaining notes are on the crystal's structure and ground state.", "r²SCAN puts the magnetic metals Cr, Fe and Co too low in energy beside many of their compounds, so one that has been made can seem unstable, most of all where that element is among its competing phases."], "values": {"mean_charges_e": {"V": 0.83, "Cr": -0.18, "Ge": -1.13}, "mean_basin_volumes_Å3": {"V": 11.3, "Cr": 12.3, "Ge": 16.4}}, "structure": {"cell": {"a": 4.699, "c": 7.94}, "sites": [["V", "4f", "1/3", "2/3", 0.0658], ["Cr", "6h", 0.8247, 0.6494, 0.25], ["Ge", "2a", 0, 0, 0]], "relaxed_in": "r²SCAN", "starting_structure": "a guess, made by putting other elements into a known structure and scaling its cell"}, "ground_state": {"method": "r²SCAN", "program": "our DFT code", "energy_above_hull_meV_per_atom": 219, "magnetic_order": "none"}, "run_times": {"this_property": ["Our DFT code, r²SCAN single point with Bader charges (12 atoms, 847 k-points): 42 s on 4 vCPUs (AMD EPYC)."]}}